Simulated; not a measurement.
{"formula": "Cr3Ge", "space_group": "Pm-3n", "property": "barrier to an atom's migration", "of": {"atom": "Cr", "mechanism": "vacancy", "path": "the easiest that leads in all three directions"}, "method": {"name": "r²SCAN in a supercell, on paths from nudged elastic bands in the learned potential PET-OMat", "program": "The DFT code, with UPET 0.3.1 and ASE 3.30 for the paths", "known_error": ""}, "notes": ["The barrier is the least energy, above the lowest form of one isolated vacancy, at which the hops that were found join into one network in three directions. The energy to make the vacancy, its binding to other defects, and zero-point motion are left out.", "The supercell has 64 atoms and repeats every 9.4 Å, with the crystal's lattice held. The vacancy is neutral, since the crystal is a metal.", "The potential's own figures and the size corrections come from structures that the learned potential PET-OMat relaxed and DFT didn't. The potential was trained on PBE.", "Only hops between Cr's own sites were tried, though in an alloy a path through another element's may be lower.", "Each energy has its own size correction, for the strain between the defect and its periodic copies, which the potential finds in a cell of 256 atoms.", "The search follows a limited number of forms and hops, and can miss a lower path.", "Fixed settings of the search for hops, unless a run says otherwise: BFGS relaxes the defect's forms to 0.015 eV/Å or for 150 steps, whichever comes first. Each hop is first relaxed halfway along, in up to 5 of the roomiest ways past the atoms in between. Only hops that may bear on a barrier, and a few more, get a band, by one of those ways. Another way gets one only if its middle lies below that band's top, so a lower way can be missed. A band starts with 5 to 9 images between its ends, and has springs of 1 eV/Å² and the improved tangent. FIRE moves it to 0.3 eV/Å or for 25 steps, and then, with its top image climbing and looser limits for the others, to 0.04 eV/Å or for 80 steps. A band that passes a resting place is split there. A top image that hasn't settled is then moved on its own, by BFGS. A hop is given up if its ends relax to other places, if over 0.12 eV/Å is left on its top image, or if an atom jumps over 2.2 Å between images. In a larger cell BFGS relaxes each form and saddle to 0.01 eV/Å or for 110 steps, with a saddle kept from moving along its unstable mode, or along its band if none is found. It counts as lost there if its fastest atom's distance to one of its 4 nearest neighbours changes by over 0.3 Å. Any band still running 120 minutes into the search is stopped, and so is any relaxation at 180 minutes.", "Fixed settings of the denser bands in PET-OMat: up to 12 hops that still have no saddle, and may decide the easiest path or the barrier that was asked for, get such bands from two starts, and keep the lower. Those have 7 to 35 images between their ends, whatever number the run has set, and springs of 5 eV/Å². FIRE moves them whole for up to 250 steps, and only then do their top images climb, by BFGS. They are given up 220 minutes into the search, and in this potential the search's other two limits on time are 180 minutes longer than usual.", "Fixed settings of DFT's correction of a hop: it takes up to 10 quasi-Newton steps, which start from the potential's force constants and move no atom over 0.2 Å. They end once the next is predicted to change the energy by under 0.02 eV, or 0.06 after the last that is allowed, and that change is added. A saddle whose first forces reach 0.15 eV/Å (rms) is also tested by a step off it, if any step is left.", "The remaining notes are on the crystal's structure and ground state.", "r²SCAN puts the magnetic metals Cr, Fe and Co too low in energy beside many of their compounds, so one that has been made can seem unstable, most of all where that element is among its competing phases.", "r²SCAN can give a metal moments that are too large, or that the real one lacks, and can choose the wrong order."], "caution": "Some of these results are doubtful; see the notes after them.", "structure": {"cell": {"a": 4.676}, "sites": [["Cr", "6c", 0.25, 0, 0.5], ["Ge", "2a", 0, 0, 0]], "relaxed_in": "r²SCAN", "starting_structure": "a calculated one from the Materials Project"}, "values": {"barrier_in_all_three_directions_eV": 2.03, "hops_calculated_in_DFT": [{"between": "two Cr sites", "length_Å": 2.86, "direction": "along ⟨211⟩", "saddle_above_the_lowest_form_eV": 2.03}], "neighbours_of_the_moving_atom": {"at_the_limiting_saddle": "2 Cr at 2.28 Å and 2 Ge at 2.43 Å", "nearest_other_atom_there": "Cr at 2.68 Å", "nearest_Cr_there_had_they_not_moved": "2.19 Å", "nearest_Cr_when_it_is_on_its_lattice_site": "2 at 2.34 Å"}, "size_correction_in_the_barrier_eV": 0.05, "by_the_learned_potential_alone": {"barrier_in_all_three_directions_eV": 2.43, "energies_along_the_limiting_hop_without_size_correction_eV": [0.0, 0.64, 1.84, 2.37, 1.84, 0.62, 0.01], "limiting_hop_bows_by_Å": 0.0}}, "ground_state": {"method": "r²SCAN", "program": "dft", "energy_above_hull_meV_per_atom": 37, "magnetic_order": "antiferromagnetic"}, "notes_on_the_results": {"notes": ["The supercell's net moment is 2.4 μB with the vacancy at rest, and 1.9 at the saddle, where the moving Cr has 2.8. Each was started from one pattern of spins, and other states of the spins or orbitals, which weren't searched, could shift the barrier. Hops that differ only in the spins of their two sites count as one, so another of them may be lower.", "On the potential's vacancy and saddle, r²SCAN found forces of 0.23 eV/Å (rms). Relaxing them in r²SCAN moved atoms by up to 0.12 Å. That took 1 step for the vacancy and 2 steps for the saddle.", "Of 2 candidate hops, the potential has a finished band for each. With no correction for the cell's size, it has the limiting hop's top at 2.37 eV. The lowest hop that this calculation left to the potential is one of 2.34 Å along ⟨100⟩, with its top at 1.39 eV.", "The easiest path, which crosses the crystal along ⟨100⟩, or along a like direction in a separate row, takes 0.99 eV without a size correction, by a calculation that rests partly on structures which only the potential relaxed.", "For such a defect a potential can be much farther from DFT than for a simple ion in a salt. To the potential this lattice is stretched, with a mean tension of 10.2 GPa, which can shift its own values. PET-OMat takes no spins as input, and learned mostly from parallel ones.", "In the supercell the potential has 1.39 eV for the saddle that limits its own easiest path, and on the same structures, with no atom moved, a second potential, MACE-MPA-0, has 1.29 eV.", "The remaining notes are on the crystal's structure and ground state.", "In its magnetic order, a distortion strains the crystal by up to 0.8% and shifts atoms by up to 0.01 Å, which is averaged out in the structure that is given."]}, "run_times": {"this_property": ["The learned potential PET-OMat, relaxations and nudged elastic bands for a vacancy's hops, then single points of the smaller cell in MACE-MPA-0 (63 atoms, at least 2 paths, minima and saddles relaxed again with 255 atoms): 68 s on 16 vCPUs (Intel Xeon).", "The learned potential PET-OMat, finite-difference Hessian to precondition DFT's steps, 2 runs (63 atoms): 35 to 54 s each on 4 vCPUs.", "r²SCAN single point, 6 runs (63 atoms, 5×5×5 k-mesh, spin-polarised): 4.9 to 12 min each on 16 vCPUs, summing to 49 min.", "Together these used 14 vCPU-hours."]}}